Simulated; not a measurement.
{"formula": "SrCuScS3", "space_group": "Cmcm", "property": "effective masses", "method": {"name": "r²SCAN without spin–orbit coupling or phonons, as the bare bands' conductivity masses, averaged over each edge's carriers at 300 K", "program": "The DFT code and BoltzTraP2 26.3.1", "known_error": "In our tests against HSE06 with spin–orbit coupling, r²SCAN's mean masses were 8% off for the electrons of 12 semiconductors and 13% off for the holes of nine, which were mostly too light."}, "notes": ["A carrier's mass is the harmonic mean over directions.", "The distance to the next band is the least at one k-point, among the states within 0.1 eV of the edge.", "Coordinates of k are in the reciprocal axes of the conventional cell.", "The remaining notes are on the crystal's structure and ground state.", "r²SCAN puts Cu's and Ag's filled d levels too high, so such a compound's gap is typically 0.6 to 1.1 eV too narrow, and can close."], "values": {"electron_mass_mₑ": 0.8, "electron_masses_by_direction_mₑ": {"along a": 0.47, "along b": 1.2, "along c": 1.4}, "electron_density_of_states_mass_mₑ": 0.87, "effective_density_of_conduction_states_at_300_K_per_cm3": 2e+19, "conduction_bottom_at": "zone-boundary point k = (0, 1, 0)", "distance_to_the_next_conduction_band_eV": 0.23, "hole_mass_mₑ": 0.83, "hole_masses_by_direction_mₑ": {"along a": 0.42, "along c": 1.2, "along b": 2.4}, "hole_density_of_states_mass_mₑ": 0.98, "effective_density_of_valence_states_at_300_K_per_cm3": 2.4e+19, "valence_top_at": "Γ", "distance_to_the_next_valence_band_eV": 0.06}, "structure": {"cell": {"a": 3.827, "b": 12.907, "c": 9.745}, "sites": [["Sr", "4c", 0, 0.2522, 0.25], ["Cu", "4c", 0, 0.5292, 0.25], ["Sc", "4a", 0, 0, 0], ["S", "4c", 0, 0.9276, 0.25], ["S", "8f", 0, 0.3679, 0.5587]], "relaxed_in": "r²SCAN", "starting_structure": "a calculated one from the Open Quantum Materials Database"}, "ground_state": {"method": "r²SCAN", "program": "dft", "energy_above_hull_meV_per_atom": 0, "magnetic_order": "none"}, "notes_on_the_results": {"notes": ["The remaining notes are on the crystal's structure and ground state.", "The crystal's relaxation began in space group Pnma with 24 atoms in the primitive cell, and ended within 0.03 Å of the higher symmetry of space group Cmcm."]}, "run_times": {"this_property": ["r²SCAN single point with band energies (12 atoms, 48 k-points, bands at 66 k-points): 19 s on 4 vCPUs (AMD EPYC).", "r²SCAN single point with band energies, 4 runs (12 atoms, 48 k-points): from 10 s (bands at 247 k-points) to 17 s (bands at 320 k-points) on 16 vCPUs (AMD EPYC), summing to 55 s.", "BoltzTraP2, band interpolation and Boltzmann transport (12 atoms, 6 bands, 419 irreducible k-points): 6 s on 4 vCPUs (AMD EPYC).", "Together these used 16 vCPU-minutes."]}}